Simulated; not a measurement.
{"formula": "Ba2Pt3CuGe4", "space_group": "P-4m2", "property": "relaxed structure and formation energy", "method": {"name": "r²SCAN", "program": "our DFT code", "known_error": "On alloys and other crystals with few anions or none in our tests, it missed measured formation enthalpies by 0.05 eV per atom and volumes by 1.5% on average. Its competing phases and elements may have used any of our builds. Put on one zero, their energies agreed within 0.13 meV per atom in nine of ten, but about one magnetic run in fifty ended in another state."}, "notes": ["A learned potential took the relaxation's first steps, and DFT finished it. No distortion of lower symmetry was looked for, except any that an order of spins or orbitals brings, so the crystal may be unstable against one.", "The values with spin–orbit coupling rest on a further run, with no atom moved. All the others leave it out. In our tests on six compounds, our DFT code and VASP differed by 0.01 eV per atom on average in the coupling's effect on the formation energy.", "The hull is built from a list of measured and predicted phases of these elements, in the same method. Most of those were relaxed by a learned potential and then loosely by DFT, which in a few left the potential's cell as it was.", "In our tests the cohesive energies of 22 transition metals missed by 0.4 eV per atom on average, and a compound carries its elements' errors in proportion.", "The states at the Fermi level are averaged over about 0.1 eV.", "A label such as Pt1 counts that element's sites, in the structure's order.", "The formation energy is relative to bcc Ba, fcc Pt, fcc Cu and diamond Ge.", "Our list of phases has no other structure of this formula, so none was compared."], "structure": {"cell": {"a": 4.526, "c": 10.101}, "sites": [["Ba", "2g", 0, 0.5, 0.2499], ["Pt", "1a", 0, 0, 0], ["Pt", "2g", 0, 0.5, 0.6197], ["Cu", "1b", 0.5, 0.5, 0], ["Ge", "1c", 0.5, 0.5, 0.5], ["Ge", "1d", 0, 0, 0.5], ["Ge", "2g", 0, 0.5, 0.8809]], "relaxed_in": "r²SCAN", "before_relaxation": {"source": "a calculated one from the Alexandria database", "space_group": "P-4m2", "cell": {"a": 4.542, "c": 10.292}, "sites": [["Ba", "2g", 0, 0.5, 0.2498], ["Pt", "1a", 0, 0, 0], ["Pt", "2g", 0, 0.5, 0.6218], ["Cu", "1b", 0.5, 0.5, 0], ["Ge", "1c", 0.5, 0.5, 0.5], ["Ge", "1d", 0, 0, 0.5], ["Ge", "2g", 0, 0.5, 0.8789]]}}, "values": {"formation_energy_eV_per_atom": -0.692, "energy_above_hull_meV_per_atom": 55, "cohesive_energy_eV_per_atom": 4.74, "band_gap_eV": 0.0, "states_at_fermi_level_per_eV_per_atom": 0.51, "unenhanced_sommerfeld_coefficient_mJ_per_K2_per_mol_of_atoms": 1.19, "density_g_per_cm3": 9.74, "volume_Å3_per_atom": 20.69, "magnetic_order": "none", "formation_energy_with_spin_orbit_eV_per_atom": -0.677, "band_gap_with_spin_orbit_eV": 0.0, "states_at_fermi_level_with_spin_orbit_per_eV_per_atom": 0.52, "dimensions_of_bonding": 3, "is_polar": false, "nearest_neighbours_Å": {"Cu–Ge": 2.56, "Pt–Ge": 2.56, "Ba–Pt": 3.39}, "neighbours": {"Ba": "7 Pt (2 at 3.39, 4 at 3.46 and 1 at 3.74 Å), 2 Cu at 3.39 Å and 9 Ge (4 at 3.39, 4 at 3.46 and 1 at 3.73 Å)", "Pt1": "4 Ge at 2.56 Å, 4 Cu at 3.20 Å and 4 Ba at 3.39 Å", "Pt2": "5 Ge (4 at 2.57 and 1 at 2.64 Å) and 4 Ba at 3.46 Å", "Cu": "4 Ge at 2.56 Å, 4 Pt at 3.20 Å and 4 Ba at 3.39 Å", "Ge1 and Ge2": "4 Pt at 2.57 Å, 4 Ge at 3.20 Å and 4 Ba at 3.39 Å", "Ge3": "3 Pt (2 at 2.56 and 1 at 2.64 Å), 2 Cu at 2.56 Å and 5 Ba (4 at 3.46 and 1 at 3.73 Å)"}, "lowest_mixture_of_other_formulas": [{"formula": "BaPt2Ge2", "space_group": "C2/c", "share_of_atoms": 0.5, "formation_energy_eV_per_atom": -0.85, "structure_is_from": "OQMD"}, {"formula": "BaPtGe3", "space_group": "I4mm", "share_of_atoms": 0.25, "formation_energy_eV_per_atom": -0.676, "structure_is_from": "the Materials Project"}, {"formula": "BaPtGe", "space_group": "P2_13", "share_of_atoms": 0.15, "formation_energy_eV_per_atom": -1.021, "structure_is_from": "the Materials Project"}, {"formula": "Cu", "share_of_atoms": 0.1}], "energy_above_that_mixture_meV_per_atom": 55}, "notes_on_the_results": {"notes": ["No lower state came from starting with parallel or opposed spins."]}, "run_times": {"relaxation_and_ground_state": ["The learned potential PET-MAD, first guess at the structure, which DFT may not use (10 atoms): 10 s on 4 vCPUs (AMD EPYC).", "Our DFT code, r²SCAN single point, 9 runs (10 atoms): from 12 s (192 k-points, light settings) to 38 s (192 k-points, spin-polarised, light settings) on 4 vCPUs (AMD EPYC), summing to 3.5 min.", "Our DFT code, r²SCAN single point, 3 runs (20 atoms, spin-polarised, light settings): from 19 s (98 k-points) to 31 s (96 k-points) on 16 vCPUs (AMD EPYC), summing to 69 s.", "Our DFT code, r²SCAN relaxation (10 atoms, 192 k-points, 5 steps): 15 s on 16 vCPUs (AMD EPYC).", "Our DFT code, r²SCAN single point with band energies (10 atoms, 216 k-points, bands at 121 k-points): 20 s on 16 vCPUs (AMD EPYC).", "Our DFT code, r²SCAN single point with density of states (10 atoms, 147 k-points, 1,176-point k-mesh for the density of states): 17 s on 16 vCPUs (AMD EPYC).", "Our DFT code, r²SCAN+SOC single point with density of states (10 atoms, 147 k-points, 1,176-point k-mesh for the density of states): 47 s on 16 vCPUs (AMD EPYC).", "Together these used 59 vCPU-minutes."]}}